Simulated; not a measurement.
{"material": "amorphous Ge₇₂Si₁₅Bi₁₃ oxide", "nominal_atomic_percent": {"Bi": 4.43, "Ge": 24.53, "O": 65.93, "Si": 5.11}, "how_its_cells_were_made": "The learned potential PET-MAD-S 1.6 cooled 6 melts of about 98 atoms (starting temperature 3500 to 4100 K) at 76 to 91 K/ps, with its pressure corrected to DFT's, to 45% of their starting temperature, and then to 300 K in a few ps. VASP, in r²SCAN+rVV10 without spin, then relaxed each glass's atoms and volume at 0 K. Springs kept the hot anions from pairing. So fast a quench leaves more disorder than a real glass has, and the composition may really crystallise or unmix.", "cell": "Number 2 of 6. One cell's values scatter about the glass's.", "atoms_in_the_cell": {"Bi": 4, "Ge": 24, "O": 64, "Si": 5}, "structure": {"method": "A learned potential's quench, last relaxed in r²SCAN+rVV10 by our DFT code.", "cubic_cell_side_angstrom": 11.462, "positions_angstrom": {"Bi": [[4.6, 9.31, 6.29], [2.4, 4.64, 0.76], [11.15, 9.52, 9.45], [10.81, 9.95, 5.0]], "Ge": [[10.68, 7.02, 3.06], [0.12, 1.03, 7.44], [0.77, 11.04, 2.2], [8.02, 5.38, 6.99], [0.21, 4.03, 4.0], [1.3, 6.83, 7.94], [8.24, 10.11, 10.27], [2.36, 5.48, 5.49], [6.16, 11.13, 3.48], [3.66, 7.34, 3.35], [8.6, 2.38, 6.98], [2.17, 2.03, 2.46], [7.77, 10.54, 6.19], [1.51, 3.66, 9.14], [2.5, 1.04, 5.51], [7.35, 7.66, 5.17], [8.31, 6.8, 9.85], [4.09, 2.04, 8.11], [8.87, 5.52, 1.06], [1.54, 8.35, 1.19], [9.34, 2.84, 2.63], [9.05, 11.17, 1.84], [3.19, 10.26, 3.4], [6.7, 2.67, 4.31]], "O": [[6.93, 11.14, 7.58], [4.88, 10.2, 2.82], [5.73, 4.04, 4.76], [9.33, 10.3, 8.86], [8.13, 8.81, 6.26], [9.2, 10.4, 0.31], [6.34, 4.96, 7.23], [7.75, 3.34, 3.13], [1.33, 10.01, 3.6], [10.86, 5.57, 3.99], [7.62, 1.91, 5.6], [3.09, 8.51, 2.08], [7.5, 2.21, 8.32], [1.24, 4.13, 5.44], [0.55, 1.31, 2.08], [9.05, 8.29, 10.36], [9.12, 4.03, 6.88], [2.75, 7.48, 8.73], [8.13, 6.13, 5.41], [4.36, 8.16, 10.67], [6.23, 10.44, 5.17], [5.21, 1.05, 9.01], [0.47, 10.89, 7.98], [0.75, 0.95, 5.74], [1.17, 5.11, 8.21], [9.13, 1.43, 1.66], [1.25, 3.68, 2.66], [7.29, 7.9, 3.44], [2.65, 0.09, 2.24], [3.84, 5.13, 6.33], [0.85, 9.9, 0.83], [4.96, 2.77, 6.8], [2.78, 2.1, 4.17], [0.54, 2.4, 8.41], [3.21, 3.17, 9.07], [5.09, 6.61, 2.76], [2.97, 1.05, 7.2], [1.82, 7.56, 11.14], [1.09, 3.85, 10.8], [10.4, 2.82, 4.04], [7.26, 5.74, 1.72], [3.18, 2.72, 1.22], [9.0, 11.1, 5.14], [10.1, 8.19, 4.18], [9.67, 6.96, 1.65], [3.5, 5.61, 10.56], [1.71, 6.92, 6.22], [11.39, 7.86, 8.13], [6.59, 9.45, 10.2], [5.77, 1.36, 3.62], [7.52, 0.32, 10.14], [3.4, 11.05, 5.05], [3.53, 8.67, 4.52], [10.49, 10.68, 2.81], [2.72, 5.97, 3.83], [6.35, 8.13, 1.0], [5.69, 7.63, 5.77], [8.94, 5.46, 10.79], [7.59, 10.68, 2.63], [0.78, 7.27, 2.3], [9.87, 1.24, 7.16], [6.58, 6.82, 10.15], [8.61, 6.48, 8.17], [9.81, 4.14, 1.57]], "Si": [[6.82, 0.81, 8.81], [3.18, 7.13, 10.27], [6.55, 7.11, 2.23], [5.97, 8.14, 10.88], [5.21, 4.28, 6.29]]}}, "density": {"method": "The volume that VASP's r²SCAN+rVV10 gave after the learned potential's quench.", "known_error": "It was 4% from the measured density (root mean square) in 45 oxide glasses and dense films.", "g_per_cm3": 4.13}, "thermal_conductivity": {"method": "Calculated by the harmonic theory of Allen and Feldman, in r²SCAN+rVV10 without spin, by our plane-wave PAW DFT code. That relaxed the cell's atoms again at its volume, to 0.003 eV/Å, and found its force constants by perturbation theory, at 500 eV and Γ. They were interpolated to 4×4×4 wavevectors, with the long-ranged forces of the Born charges. A mode's diffusivity sums its couplings to the others by the heat flux, and we gave that sum's delta function a Gaussian's standard deviation of 1.2 meV, which is four spacings of the lower half of the modes. The modes have Bose–Einstein statistics, and the structure is frozen at every temperature. Anharmonicity, the long free paths of sound waves, any electrons' heat and a film's interfaces are left out.", "known_error": "It usually reads low, and it failed its check on films. For about 55 bulk oxide glasses at room temperature, it gave a median 0.8 of the measured value, and 0.65 to 1.1 for eight in ten. About a quarter of those were measured as diffusivities, which we multiplied by our own heat capacities. For 19 oxide and nitride films the median was 0.8 too, but that range was 0.5 to 1.6, and it predicted the changes between one laboratory's films no better than assuming none. In–Zn and In–Ga–Zn oxides read 0.45 to 0.75, and no oxide of Hf or Zr could be checked. Other temperatures are nearly unchecked, and the cold values can be much lower still, as Si₃N₄'s was at 100 K.", "at_300_k_w_per_m_k": 0.518, "along_x_y_and_z_at_300_k_w_per_m_k": [0.512, 0.583, 0.458], "by_temperature_w_per_m_k": {"100 K": 0.317, "150 K": 0.404, "200 K": 0.457, "250 K": 0.492, "300 K": 0.518, "400 K": 0.551, "500 K": 0.572, "600 K": 0.584}}, "dielectric_response": {"method": "Perturbation theory in r²SCAN+rVV10 by our DFT code, on a shifted 2×2×2 mesh, with the ions' part from the harmonic modes at Γ. One soft mode can dominate that part in a cell.", "known_error": "These weren't themselves checked against measurements. In 356 oxide cells both constants were a median 2% above those of a method in VASP, whose static constant erred by about 25% against measured oxides. That one was 1.6 to 1.8 times too high for five of nine films with much La or Zr, and only 0.4 to 0.6 of the four highest measured constants, those of Nb₂O₅, SrTa₂O₆, LaLuO₃ and a bismuth borate.", "electronic_dielectric_constant": 2.84, "static_dielectric_constant": 6.74, "mean_born_charges_e": {"Bi": 3.41, "Ge": 3.38, "O": -1.74, "Si": 3.36}}, "run_times": ["r²SCAN+rVV10 relaxation, perturbation theory with a field and Allen–Feldman sums in our DFT code (97 atoms): 634 s on 16 vCPUs (AMD EPYC)."]}